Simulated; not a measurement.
{"material": "amorphous Si₆₄Al₂₇Ti₉ oxide", "nominal_atomic_percent": {"Al": 9.42, "O": 65.1, "Si": 22.34, "Ti": 3.14}, "how_its_cells_were_made": "The learned potential PET-MAD-S 1.6 cooled 6 melts of about 102 atoms (starting temperature 4100 to 4400 K) at 90 to 97 K/ps, with its pressure corrected to DFT's, to 45% of their starting temperature, and then to 300 K in a few ps. VASP, in r²SCAN+rVV10 without spin, then relaxed each glass's atoms and volume at 0 K. Springs kept the hot anions from pairing. So fast a quench leaves more disorder than a real glass has, and the composition may really crystallise or unmix.", "cell": "Number 4 of 6. One cell's values scatter about the glass's.", "atoms_in_the_cell": {"Al": 8, "O": 64, "Si": 22, "Ti": 4}, "structure": {"method": "A learned potential's quench, last relaxed in r²SCAN+rVV10 by our DFT code.", "cubic_cell_side_angstrom": 10.98, "positions_angstrom": {"Al": [[7.01, 2.41, 1.45], [2.53, 3.59, 1.86], [10.56, 5.55, 0.56], [10.52, 2.13, 7.81], [0.9, 10.51, 10.64], [3.35, 1.06, 0.1], [10.1, 3.3, 2.12], [9.1, 2.37, 5.22]], "O": [[8.21, 1.16, 4.34], [0.74, 5.2, 7.1], [8.21, 3.37, 2.45], [2.31, 10.48, 0.87], [10.35, 5.65, 4.94], [10.33, 2.55, 3.93], [8.1, 5.76, 3.46], [8.39, 9.96, 2.99], [8.48, 9.8, 5.6], [6.44, 5.89, 6.84], [1.77, 9.85, 6.23], [3.08, 1.09, 9.36], [9.56, 7.66, 3.22], [10.43, 5.15, 2.39], [2.05, 7.94, 1.57], [10.23, 3.25, 6.41], [0.74, 6.58, 10.86], [10.47, 9.75, 7.27], [3.44, 3.45, 3.33], [5.7, 2.09, 2.51], [4.92, 7.79, 5.6], [0.65, 1.25, 10.47], [7.43, 0.66, 0.91], [3.16, 2.62, 0.65], [1.86, 9.65, 3.47], [1.02, 0.97, 7.6], [6.29, 8.43, 7.72], [3.41, 6.92, 10.59], [3.88, 10.41, 4.82], [2.29, 5.26, 1.46], [9.63, 1.84, 0.96], [2.39, 5.2, 9.07], [10.28, 10.08, 0.35], [6.76, 8.11, 3.58], [9.02, 5.42, 7.21], [6.68, 3.58, 0.23], [1.34, 9.79, 9.08], [10.57, 3.81, 0.3], [10.76, 0.31, 2.73], [6.43, 6.33, 0.22], [3.61, 0.88, 6.87], [8.14, 10.22, 8.27], [6.49, 1.32, 9.59], [8.06, 3.74, 5.06], [1.58, 0.99, 4.54], [5.9, 4.4, 3.6], [4.86, 4.84, 9.73], [7.9, 8.29, 1.18], [7.4, 5.17, 9.21], [6.41, 9.74, 10.11], [4.84, 0.31, 0.47], [4.25, 6.8, 8.03], [7.34, 3.32, 7.53], [9.39, 1.96, 9.23], [5.07, 2.3, 5.01], [0.99, 2.67, 2.29], [0.37, 3.32, 8.9], [6.5, 0.79, 6.9], [2.49, 3.13, 7.51], [9.0, 6.08, 0.31], [4.2, 9.06, 2.56], [8.06, 7.86, 9.58], [6.2, 10.47, 4.52], [9.25, 1.08, 6.83]], "Si": [[7.19, 9.02, 8.91], [10.46, 2.35, 10.48], [10.3, 4.92, 6.38], [5.47, 7.2, 7.02], [2.66, 1.58, 7.94], [2.66, 9.32, 2.07], [9.68, 6.07, 3.54], [6.33, 4.9, 10.41], [0.99, 10.23, 7.6], [7.49, 4.28, 3.68], [6.26, 0.22, 10.79], [1.51, 4.25, 8.17], [7.85, 7.11, 0.04], [0.56, 1.56, 3.41], [3.78, 5.97, 9.34], [9.06, 10.4, 6.96], [4.95, 3.06, 3.54], [7.52, 4.95, 7.63], [8.12, 8.32, 2.76], [2.26, 10.47, 4.8], [7.8, 10.64, 4.38], [2.16, 6.62, 0.62]], "Ti": [[9.41, 0.04, 1.52], [7.48, 1.64, 8.16], [5.05, 0.74, 5.77], [5.16, 8.89, 4.11]]}}, "density": {"method": "The volume that VASP's r²SCAN+rVV10 gave after the learned potential's quench.", "known_error": "It was 4% from the measured density (root mean square) in 45 oxide glasses and dense films.", "g_per_cm3": 2.57}, "thermal_conductivity": {"method": "Calculated by the harmonic theory of Allen and Feldman, in r²SCAN+rVV10 without spin, by our plane-wave PAW DFT code. That relaxed the cell's atoms again at its volume, to 0.003 eV/Å, and found its force constants by perturbation theory, at 500 eV and Γ. They were interpolated to 4×4×4 wavevectors, with the long-ranged forces of the Born charges. A mode's diffusivity sums its couplings to the others by the heat flux, and we gave that sum's delta function a Gaussian's standard deviation of 1.5 meV, which is four spacings of the lower half of the modes. The modes have Bose–Einstein statistics, and the structure is frozen at every temperature. Anharmonicity, the long free paths of sound waves, any electrons' heat and a film's interfaces are left out.", "known_error": "It usually reads low, and it failed its check on films. For about 55 bulk oxide glasses at room temperature, it gave a median 0.8 of the measured value, and 0.65 to 1.1 for eight in ten. About a quarter of those were measured as diffusivities, which we multiplied by our own heat capacities. For 19 oxide and nitride films the median was 0.8 too, but that range was 0.5 to 1.6, and it predicted the changes between one laboratory's films no better than assuming none. In–Zn and In–Ga–Zn oxides read 0.45 to 0.75, and no oxide of Hf or Zr could be checked. Other temperatures are nearly unchecked, and the cold values can be much lower still, as Si₃N₄'s was at 100 K.", "at_300_k_w_per_m_k": 0.927, "along_x_y_and_z_at_300_k_w_per_m_k": [0.94, 0.828, 1.01], "by_temperature_w_per_m_k": {"100 K": 0.436, "150 K": 0.625, "200 K": 0.758, "250 K": 0.855, "300 K": 0.927, "400 K": 1.03, "500 K": 1.09, "600 K": 1.13}}, "dielectric_response": {"method": "Perturbation theory in r²SCAN+rVV10 by our DFT code, on a shifted 2×2×2 mesh, with the ions' part from the harmonic modes at Γ. One soft mode can dominate that part in a cell.", "known_error": "These weren't themselves checked against measurements. In 356 oxide cells both constants were a median 2% above those of a method in VASP, whose static constant erred by about 25% against measured oxides. That one was 1.6 to 1.8 times too high for five of nine films with much La or Zr, and only 0.4 to 0.6 of the four highest measured constants, those of Nb₂O₅, SrTa₂O₆, LaLuO₃ and a bismuth borate.", "electronic_dielectric_constant": 2.54, "static_dielectric_constant": 5.95, "mean_born_charges_e": {"Al": 2.75, "O": -1.74, "Si": 3.34, "Ti": 3.98}}, "run_times": ["r²SCAN+rVV10 relaxation, perturbation theory with a field and Allen–Feldman sums in our DFT code (98 atoms): 392 s on 16 vCPUs (AMD EPYC)."]}